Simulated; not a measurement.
{"material": "amorphous Sn₇₁Mg₂₉ oxide", "family": "amorphous oxide semiconductors", "design": {"base": "Sn", "second": "Mg", "second_percent": 29, "third": null, "third_percent": 0, "fourth": null, "fourth_percent": 0}, "nominal_atomic_percent": {"Mg": 10.7, "O": 63.1, "Sn": 26.2}, "method": "One cell of this glass, which learned potentials quenched from the melt and DFT then relaxed. One cell's values scatter about the glass's. Springs kept the hot anions from pairing. So fast a quench leaves more disorder than a real glass has, and the composition may really crystallise or unmix. VASP then calculated the cells in r²SCAN+rVV10 at one k-point, without spin. A cell counts as relaxed if no force is over 0.15 eV/Å. A learned potential proposes how the ions follow a strain or a field, and directions in which it slides are pinned. That can leave one cell's modulus a fifth too high. The moduli are Voigt's averages, an upper bound. Neighbours are counted within 1.32 times the cation's usual distance to its three nearest anions, and their means are over the cations. The mean bond length averages each kind of bond's median. The formation energy is from the elements' crystals and molecules, whose runs had their own cutoff and k-meshes, with no correction. The electrons' responses are plain r²SCAN's. ε∞ is from our DFT code, by perturbation theory on a 3×3×3 mesh, with the cells as VASP had relaxed them. The ions' part of κ is VASP's, with Born charges from a finite field at one k-point. The spectrum is VASP's, of independent electrons on a 3×3×3 mesh, with the empty bands raised by HSE06's shift. Tauc's line is fitted where α is 30,000 to 200,000 per cm, and no gap is given where it ends well below the cells' lowest transitions. The index is at 633 nm, from our DFT code's ε∞, with that spectrum's dispersion.", "check_against_measurements": {"summary": "Against measurements on dense films and bulk glasses of oxides and oxynitrides, this method's mean error, and its root-mean-square error in a change, were: density 1% low and 5% (45 cases); Young's modulus 18% low and 21% (29 cases); index 1% high and 3% (34 cases); dielectric constant κ 3% low and 37% (76 cases); Tauc gap 13% low and 23% (31 cases, and 1 with no value). Over amorphous materials of all sorts, they were 1% high and 2% for 50 bond lengths, and 1% high and 13% for 53 coordination numbers. No formation energy or thermal conductivity was compared. Those cases had ε∞ from VASP's finite field at one k-point, so the index and κ with our DFT code's ε∞ haven't been compared with measurements.", "properties": {"density": {"bar": "met", "least_change_taken_as_resolved": "12%"}, "Young's modulus": {"bar": "missed, with an error in a change of 21% (23% among films), against a bar of 11% and 64% for predicting no change", "least_change_taken_as_resolved": "26%"}, "refractive index": {"bar": "missed, with an error in a change of 4.1% among films, against a bar of 3.5% and 19% for predicting no change", "least_change_taken_as_resolved": "7%"}, "dielectric constant κ": {"bar": "missed, with an error in a change of 37% (45% among films), against a bar of 15% and 90% for predicting no change", "least_change_taken_as_resolved": "57%"}, "mean bond length": {"bar": "missed, with an error in a change of 2.7% among films, against a bar of 2% and 22% for predicting no change", "least_change_taken_as_resolved": "4%"}, "mean coordination number": {"bar": "missed, with an error in a change of 13% (15% among films), against a bar of 10% and 69% for predicting no change", "least_change_taken_as_resolved": "17%"}}}, "atoms_in_the_cell": {"Mg": 10, "O": 62, "Sn": 26}, "density_g_per_cm3": 5.805, "youngs_modulus_gpa": 119.005, "mean_coordination": 5.528, "mean_bond_length_angstrom": 2.064, "formation_energy_ev_per_atom": -1.995, "static_dielectric_constant": 13.092, "refractive_index": 2.009, "bulk_modulus_gpa": 109.763, "shear_modulus_gpa": 45.102, "electronic_dielectric_constant": 3.875, "hse06_gap_between_levels_at_gamma_ev": 2.774, "failures": [], "structure_from_the_learned_potential": {"cubic_cell_side_angstrom": 10.738, "positions_angstrom": {"Mg": [[4.943, 4.896, 6.38], [4.489, 4.532, 0.014], [8.43, 8.115, 1.927], [1.489, 2.901, 3.41], [6.345, 1.867, 8.947], [9.981, 5.551, 2.067], [10.104, 7.771, 4.744], [5.543, 7.558, 9.12], [4.394, 4.457, 3.386], [3.04, 7.909, 6.663]], "O": [[1.847, 9.649, 10.382], [8.156, 0.8, 9.117], [9.132, 6.717, 3.441], [10.431, 0.385, 6.986], [0.151, 3.804, 2.261], [8.364, 9.729, 3.285], [1.045, 6.78, 4.594], [6.094, 1.291, 1.247], [1.254, 3.09, 7.971], [9.083, 6.695, 0.654], [8.358, 3.971, 1.118], [5.459, 0.115, 9.701], [5.6, 5.3, 4.582], [4.971, 3.1, 9.56], [0.404, 5.738, 7.323], [7.946, 3.832, 3.809], [2.676, 2.537, 1.13], [7.57, 3.857, 9.225], [7.538, 0.326, 6.068], [4.877, 8.382, 0.176], [10.178, 9.413, 1.299], [2.122, 8.562, 2.263], [9.65, 1.611, 4.568], [0.007, 1.236, 10.461], [2.833, 1.129, 9.522], [2.563, 4.807, 3.832], [2.719, 9.044, 5.049], [2.668, 0.17, 7.034], [0.802, 6.974, 9.644], [4.732, 10.697, 4.692], [3.547, 3.337, 6.511], [0.88, 1.027, 2.361], [0.899, 6.434, 1.544], [6.814, 1.457, 3.821], [4.148, 7.421, 3.325], [1.656, 1.315, 5.14], [6.127, 6.1, 7.584], [3.746, 5.619, 1.544], [6.91, 6.757, 2.314], [8.252, 5.899, 5.885], [0.052, 9.57, 4.392], [5.672, 9.427, 2.646], [7.654, 9.42, 0.529], [8.691, 6.31, 8.503], [9.107, 3.065, 6.809], [9.737, 9.293, 9.076], [10.216, 4.297, 10.11], [4.153, 8.536, 8.113], [6.67, 8.2, 5.02], [3.79, 2.461, 3.845], [2.872, 4.603, 9.479], [4.828, 1.277, 7.496], [0.6, 3.747, 5.127], [6.556, 3.395, 6.484], [8.878, 1.357, 1.59], [3.29, 6.018, 6.53], [5.49, 3.64, 1.934], [9.22, 8.383, 6.551], [5.998, 6.008, 10.526], [1.165, 8.457, 7.109], [7.038, 8.897, 8.128], [3.644, 0.041, 1.717]], "Sn": [[0.188, 2.272, 6.367], [6.711, 10.123, 4.348], [0.999, 4.926, 9.07], [7.87, 2.324, 5.327], [7.305, 7.524, 6.756], [1.196, 10.091, 5.926], [7.399, 5.828, 4.023], [5.808, 10.083, 0.719], [9.17, 10.551, 10.608], [7.871, 4.613, 7.439], [0.938, 8.184, 0.591], [7.299, 2.671, 2.234], [2.283, 6.596, 2.956], [9.989, 0.168, 3.155], [4.331, 1.937, 2.0], [10.4, 7.589, 8.1], [3.669, 9.416, 3.359], [3.913, 10.425, 8.538], [1.871, 0.696, 0.553], [1.703, 5.243, 5.708], [5.164, 6.998, 1.554], [10.138, 2.858, 0.767], [8.009, 5.438, 10.382], [3.329, 2.823, 8.502], [8.592, 10.244, 7.607], [3.741, 1.448, 5.701]]}}, "structure_relaxed_by_dft": {"cubic_cell_side_angstrom": 10.732, "positions_angstrom": {"Mg": [[4.944, 4.898, 6.382], [4.489, 4.544, 0.011], [8.427, 8.111, 1.929], [1.472, 2.886, 3.425], [6.348, 1.872, 8.951], [9.98, 5.551, 2.075], [10.111, 7.764, 4.748], [5.534, 7.554, 9.117], [4.397, 4.45, 3.387], [3.042, 7.902, 6.657]], "O": [[1.842, 9.638, 10.376], [8.151, 0.803, 9.112], [9.135, 6.724, 3.44], [10.419, 0.383, 6.982], [0.146, 3.799, 2.272], [8.356, 9.718, 3.288], [1.056, 6.772, 4.59], [6.091, 1.295, 1.235], [1.252, 3.087, 7.974], [9.085, 6.693, 0.659], [8.347, 3.956, 1.103], [5.455, 0.117, 9.693], [5.602, 5.299, 4.58], [4.965, 3.093, 9.572], [0.401, 5.733, 7.318], [7.937, 3.827, 3.799], [2.652, 2.547, 1.115], [7.573, 3.848, 9.22], [7.534, 0.332, 6.059], [4.867, 8.378, 0.177], [10.171, 9.404, 1.303], [2.128, 8.558, 2.258], [9.647, 1.615, 4.561], [0.007, 1.231, 10.453], [2.835, 1.129, 9.525], [2.567, 4.791, 3.835], [2.723, 9.05, 5.05], [2.66, 0.178, 7.033], [0.812, 6.971, 9.64], [4.727, 10.691, 4.686], [3.539, 3.341, 6.505], [0.882, 1.017, 2.358], [0.902, 6.421, 1.541], [6.809, 1.452, 3.813], [4.148, 7.42, 3.33], [1.658, 1.321, 5.128], [6.121, 6.097, 7.585], [3.74, 5.616, 1.546], [6.913, 6.745, 2.31], [8.249, 5.892, 5.885], [0.055, 9.562, 4.391], [5.666, 9.419, 2.641], [7.647, 9.415, 0.53], [8.691, 6.31, 8.506], [9.104, 3.063, 6.806], [9.729, 9.287, 9.071], [10.226, 4.291, 10.116], [4.151, 8.531, 8.105], [6.657, 8.198, 5.022], [3.801, 2.455, 3.833], [2.876, 4.616, 9.468], [4.832, 1.273, 7.481], [0.591, 3.744, 5.131], [6.55, 3.392, 6.479], [8.87, 1.352, 1.588], [3.288, 6.01, 6.536], [5.486, 3.652, 1.922], [9.211, 8.38, 6.547], [5.995, 6.009, 10.516], [1.16, 8.446, 7.097], [7.026, 8.905, 8.115], [3.634, 0.048, 1.715]], "Sn": [[0.19, 2.269, 6.374], [6.703, 10.116, 4.343], [1.0, 4.93, 9.064], [7.866, 2.327, 5.317], [7.299, 7.518, 6.753], [1.194, 10.089, 5.927], [7.405, 5.824, 4.022], [5.8, 10.081, 0.718], [9.164, 10.544, 10.602], [7.874, 4.606, 7.437], [0.933, 8.175, 0.597], [7.288, 2.664, 2.224], [2.288, 6.582, 2.953], [9.98, 0.165, 3.158], [4.319, 1.951, 1.971], [10.394, 7.584, 8.097], [3.665, 9.411, 3.354], [3.907, 10.421, 8.531], [1.868, 0.69, 0.55], [1.708, 5.23, 5.705], [5.164, 6.997, 1.558], [10.134, 2.85, 0.774], [8.003, 5.441, 10.376], [3.326, 2.824, 8.501], [8.583, 10.24, 7.597], [3.738, 1.453, 5.691]]}}, "run_times": ["r²SCAN response to a field in our DFT code, 4 runs (98 to 100 atoms): 24 to 29 s each on one H100."]}